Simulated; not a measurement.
{"formula": "K3BiO3", "space_group": "I-43m", "property": "band gap", "method": {"name": "HSE06, without phonons or spin–orbit coupling, but for the values that name the coupling", "program": "dft"}, "notes": ["HSE06's band edges were sought on its k-mesh, at points where the ground state's bands lie at or near their edges, and where its own levels pointed to a narrower gap. So a place that symmetry doesn't fix is usually taken from those bands, and is only rough.", "The change that spin–orbit coupling makes to the gap is from HSE06 made self-consistent with it.", "Coordinates of k are in the reciprocal axes of the conventional cell."], "caution": "The crystal's structure or ground state is in some doubt; see the notes after the results.", "values": {"band_gap_eV": 4.08, "gap_type": "indirect, but nearly direct", "valence_top_at": "Γ", "conduction_bottom_at": "P", "least_direct_gap_eV": 4.1, "least_direct_gap_at": "near k = (0.52, 0.46, 0.41)", "band_gap_with_spin_orbit_eV": 3.93, "least_direct_gap_with_spin_orbit_eV": 3.96}, "structure": {"cell": {"a": 10.69}, "sites": [["K", "24g", 0.1217, 0.1217, 0.3944], ["Bi", "8c", 0.3522, 0.3522, 0.3522], ["O", "24g", 0.1321, 0.1321, 0.6592]], "relaxed_in": "r²SCAN", "starting_structure": "a calculated one from the Materials Project"}, "ground_state": {"method": "r²SCAN", "program": "dft", "energy_above_hull_meV_per_atom": 0, "band_gap_eV": 3.36, "band_gap_with_spin_orbit_eV": 3.21, "magnetic_order": "none"}, "notes_on_the_results": {"notes": ["The remaining notes are on the crystal's structure and ground state.", "Learned potentials relaxed some other structures of this formula and put them higher, and DFT didn't calculate them, so one may still be lower."], "on_the_method": {"known_error": "In our tests on crystals other than halides to which it gave 4 to 6 eV, HSE06 missed 14 measured band gaps by 0.4 eV on average, nearly always too narrow, and 28 edges of absorption by as much, either way."}}, "run_times": {"this_property": ["HSE06 single point with band energies (28 atoms, 2×2×2 k-mesh, bands at 2 k-points): 49 s on 16 vCPUs (AMD EPYC).", "HSE06+SOC single point with band energies (28 atoms, 2×2×2 k-mesh, bands at 2 k-points): 3.4 min on 32 vCPUs (AMD EPYC).", "Together these used 2.0 vCPU-hours."]}}